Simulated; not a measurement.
{"material": "monolayer MoS₂ on NiSi₂(110)", "family": "contacts to monolayer semiconductors", "design": {"channel": "MoS2", "contact": "NiSi2", "face": "(110)"}, "system": "monolayer MoS₂ on NiSi₂(110)", "channel": "MoS₂", "contact": "NiSi₂", "contact_structure": "fluorite", "contact_face": "(110)", "method": "One unstrained sheet on a slab of the contact, relaxed in r²SCAN+rVV10 by our DFT code, with 0.1 eV of Gaussian smearing, from a structure that the learned potential PET-MAD had chosen and relaxed. The free sheet's HSE06 band edges, with spin–orbit shifts from r²SCAN in VASP, are placed by the electrostatic potential at the sheet's innermost atoms. The values are the cells' weighted mean.", "check_against_measurements": {"summary": "Against published spectra of 18 monolayers on clean conductors (such as those of Bruix et al.), hole barriers were 0.20 eV off (root mean square, and 0.64 at worst), and the change from one channel to another 0.13 eV off, while three monolayer transistors' electron barriers (Xing et al. and Liu et al.) were 0.16 to 0.63 eV under the calculated ones. The change from one contact to another is much less sure: in those spectra it was 0.23 eV off, no better than predicting no change (0.20), and in devices, mostly of thicker flakes that were calculated as one sheet, it was 0.34 eV off against 0.42, a gain that rests on one laboratory's series, with only 5 of 14 large calculated changes measured at half their size or more. One more measured contact gave no result, as its relaxation didn't settle. A later comparison, with one spectrum each of MoSSe, WSSe, PtTe₂, phosphorene, arsenene and PbI₂ (such as that of Sakano et al.), was worse: their hole barriers were 0.38 eV off (0.73 for phosphorene), and a change of channel 0.41 eV, against 0.73 for predicting none. Beyond those, only the dichalcogenides of Mo and W, PtSe₂, InSe and GaSe were compared. The other properties, the metallic compounds and most of the other contacts weren't.", "properties": {"electron barrier": {"bar": "missed, with an error of 0.23 eV in a change of contact in spectra, against 0.20 for predicting no change, though it met the bar in devices and, over all the spectra, for a change of channel", "least_change_taken_as_resolved": "0.45 eV"}, "hole barrier": {"bar": "missed, with an error of 0.23 eV in a change of contact in spectra, against 0.20 for predicting no change, though it met the bar in devices and, over all the spectra, for a change of channel", "least_change_taken_as_resolved": "0.45 eV"}}, "failed": {"a barrier's change between two contacts, against spectra": "an error in a change of 0.23 eV, against a bar of 0.40 and 0.20 for predicting no change, though it beat that against devices"}}, "limits": "This is an ideal, clean and static contact to an undoped sheet, unlike a metal that is evaporated straight onto one. The free sheet's edges are moved rigidly, which leaves out the contact's screening of the gap and the mixing of their states. Barriers read from transistors can be far lower. Only pure Fe, Co and Ni have spin, and no charge density wave is looked for, though a contact's free top layer can relax into one. The sheet can shift one thin slab's work function by up to about 0.3 eV.", "definitions": "The electron barrier is the sheet's conduction edge less the Fermi level, and the hole barrier the Fermi level less its valence edge. The spacing is between the two facing planes of atoms. The work of separation parts the two without letting either relax.", "free_sheet": {"structure": "2H", "lattice_A": [3.172, 3.172], "ionisation_energy_eV": 6.305, "electron_affinity_eV": 4.228}, "values": {"electron_barrier_eV": 0.704, "hole_barrier_eV": 1.374, "work_function_of_slab_underside_eV": 4.943, "vacuum_level_change_on_adding_sheet_eV": -0.002, "rigid_work_of_separation_J_per_m2": 0.373, "spacing_between_outer_planes_A": 3.253}, "cells": [{"contact_thickness": "5 planes", "contact_strains": [0.0222, 0.0015], "area_A2": 104.58, "weight": 0.5, "values": {"electron_barrier_eV": 0.783, "hole_barrier_eV": 1.295, "work_function_of_slab_underside_eV": 5.025, "vacuum_level_change_on_adding_sheet_eV": -0.005, "rigid_work_of_separation_J_per_m2": 0.369, "spacing_between_outer_planes_A": 3.268}, "largest_force_eV_per_A": 0.012, "structure_from_learned_potential": {"cell_A": [[-9.517, 0.0, 0.0], [3.172, -10.989, 0.0], [0.0, 0.0, 28.098]], "symbols": ["Mo", "S", "S", "Mo", "S", "S", "Mo", "S", "S", "Mo", "S", "S", "Mo", "S", "S", "Mo", "S", "S", "Mo", "S", "S", "Mo", "S", "S", "Mo", "S", "S", "Mo", "S", "S", "Mo", "S", "S", "Mo", "S", "S", "Si", "Si", "Si", "Si", "Si", "Si", "Si", "Si", "Si", "Si", "Ni", "Ni", "Ni", "Ni", "Ni", "Si", "Si", "Si", "Si", "Si", "Si", "Si", "Si", "Si", "Si", "Ni", "Ni", "Ni", "Ni", "Ni", "Si", "Si", "Si", "Si", "Si", "Si", "Si", "Si", "Si", "Si", "Ni", "Ni", "Ni", "Ni", "Ni", "Si", "Si", "Si", "Si", "Si", "Si", "Si", "Si", "Si", "Si", "Ni", "Ni", "Ni", "Ni", "Ni", "Si", "Si", "Si", "Si", "Si", "Si", "Si", "Si", "Si", "Si", "Ni", "Ni", "Ni", "Ni", "Ni"], "positions_A": [[-9.085, -15.359, 19.537], [-9.089, -13.524, 21.094], [-9.083, -13.526, 17.987], [-10.674, -12.611, 19.529], [-10.676, -10.78, 21.093], [-10.667, -10.775, 17.983], [-12.26, -9.863, 19.531], [-12.264, -8.031, 21.09], [-12.25, -8.029, 17.977], [-5.913, -15.358, 19.533], [-5.909, -13.524, 21.088], [-5.92, -13.528, 17.976], [-7.5, -12.61, 19.535], [-7.495, -10.776, 21.093], [-7.507, -10.782, 17.98], [-9.086, -9.863, 19.539], [-9.081, -8.029, 21.094], [-9.091, -8.036, 17.984], [-10.672, -7.116, 19.539], [-10.67, -5.282, 21.098], [-10.671, -5.284, 17.988], [-2.74, -15.355, 19.518], [-2.744, -13.529, 21.082], [-2.732, -13.519, 17.956], [-4.324, -12.612, 19.519], [-4.33, -10.783, 21.082], [-4.324, -10.779, 17.967], [-5.913, -9.865, 19.523], [-5.913, -8.033, 21.08], [-5.91, -8.039, 17.96], [-7.498, -7.12, 19.522], [-7.494, -5.286, 21.082], [-7.505, -5.284, 17.97], [-4.328, -7.117, 19.521], [-4.334, -5.286, 21.083], [-4.319, -5.28, 17.971], [0.04, -0.066, 14.678], [-3.132, -2.263, 14.682], [0.029, -6.649, 14.669], [-6.306, -4.465, 14.66], [-3.138, -8.863, 14.681], [-7.97, -2.128, 14.668], [-1.62, -4.33, 14.679], [1.546, -8.73, 14.659], [-4.791, -6.525, 14.667], [-4.802, 0.072, 14.688], [0.797, -4.394, 14.569], [-2.386, -6.596, 14.569], [-2.382, -0.005, 14.574], [-5.554, -8.791, 14.589], [-5.554, -2.2, 14.598], [-6.345, -7.692, 12.778], [0.0, -9.89, 12.778], [0.0, -3.297, 12.778], [-6.345, -1.099, 12.778], [-3.172, -5.495, 12.778], [-4.758, -9.89, 12.778], [-1.586, -1.099, 12.778], [-7.931, -5.495, 12.778], [-4.758, -3.297, 12.778], [-1.586, -7.692, 12.778], [-8.724, -1.099, 12.645], [-2.379, -3.297, 12.645], [0.793, -7.692, 12.645], [-5.552, -5.495, 12.645], [-2.379, -9.89, 12.645], [-6.345, -4.396, 10.826], [0.0, -6.594, 10.826], [0.0, 0.0, 10.826], [-3.172, -8.791, 10.826], [-3.172, -2.198, 10.826], [-4.758, -6.594, 10.826], [1.586, -8.791, 10.826], [-7.931, -2.198, 10.826], [-4.758, 0.0, 10.826], [-1.586, -4.396, 10.826], [-5.552, -8.791, 10.84], [-2.379, 0.0, 10.84], [0.793, -4.396, 10.84], [-5.552, -2.198, 10.84], [-2.379, -6.594, 10.84], [-6.345, -1.099, 8.905], [0.0, -3.297, 8.905], [-6.345, -7.692, 8.905], [-3.172, -5.495, 8.905], [0.0, -9.89, 8.905], [-4.758, -3.297, 8.905], [-7.931, -5.495, 8.905], [-4.758, -9.89, 8.905], [-1.586, -7.692, 8.905], [-1.586, -1.099, 8.905], [-5.552, -5.495, 8.992], [0.793, -7.692, 8.992], [-8.724, -1.099, 8.992], [-2.379, -9.89, 8.992], [-2.379, -3.297, 8.992], [-3.172, -8.791, 7.0], [-9.517, 0.0, 7.0], [-6.345, -4.396, 7.0], [-3.172, -2.198, 7.0], [0.0, -6.594, 7.0], [-4.758, 0.0, 7.0], [-7.931, -2.198, 7.0], [-4.758, -6.594, 7.0], [-1.586, -4.396, 7.0], [1.586, -8.791, 7.0], [-5.552, -2.198, 7.115], [0.793, -4.396, 7.115], [-5.552, -8.791, 7.115], [-2.379, -6.594, 7.115], [-2.379, 0.0, 7.115]]}, "structure_after_dft": {"cell_A": [[-9.517, 0.0, 0.0], [3.172, -10.989, 0.0], [0.0, 0.0, 28.098]], "symbols": ["Mo", "S", "S", "Mo", "S", "S", "Mo", "S", "S", "Mo", "S", "S", "Mo", "S", "S", "Mo", "S", "S", "Mo", "S", "S", "Mo", "S", "S", "Mo", "S", "S", "Mo", "S", "S", "Mo", "S", "S", "Mo", "S", "S", "Si", "Si", "Si", "Si", "Si", "Si", "Si", "Si", "Si", "Si", "Ni", "Ni", "Ni", "Ni", "Ni", "Si", "Si", "Si", "Si", "Si", "Si", "Si", "Si", "Si", "Si", "Ni", "Ni", "Ni", "Ni", "Ni", "Si", "Si", "Si", "Si", "Si", "Si", "Si", "Si", "Si", "Si", "Ni", "Ni", "Ni", "Ni", "Ni", "Si", "Si", "Si", "Si", "Si", "Si", "Si", "Si", "Si", "Si", "Ni", "Ni", "Ni", "Ni", "Ni", "Si", "Si", "Si", "Si", "Si", "Si", "Si", "Si", "Si", "Si", "Ni", "Ni", "Ni", "Ni", "Ni"], "positions_A": [[-9.086, -15.355, 19.49], [-9.088, -13.523, 21.046], [-9.084, -13.524, 17.939], [-10.672, -12.608, 19.484], [-10.679, -10.778, 21.044], [-10.666, -10.774, 17.934], [-12.26, -9.862, 19.478], [-12.268, -8.03, 21.036], [-12.248, -8.025, 17.924], [-5.913, -15.357, 19.482], [-5.905, -13.524, 21.034], [-5.922, -13.529, 17.919], [-7.5, -12.61, 19.487], [-7.491, -10.776, 21.039], [-7.513, -10.781, 17.926], [-9.087, -9.86, 19.496], [-9.078, -8.026, 21.046], [-9.096, -8.038, 17.935], [-10.671, -7.116, 19.495], [-10.669, -5.28, 21.046], [-10.674, -5.287, 17.935], [-2.74, -15.358, 19.462], [-2.747, -13.53, 21.023], [-2.732, -13.518, 17.902], [-4.328, -12.608, 19.465], [-4.33, -10.781, 21.025], [-4.323, -10.778, 17.905], [-5.911, -9.866, 19.467], [-5.912, -8.034, 21.02], [-5.912, -8.037, 17.901], [-7.5, -7.118, 19.47], [-7.492, -5.286, 21.025], [-7.509, -5.286, 17.91], [-4.328, -7.112, 19.468], [-4.336, -5.285, 21.029], [-4.316, -5.277, 17.914], [0.045, -0.074, 14.674], [-3.134, -2.277, 14.678], [0.033, -6.661, 14.676], [-6.307, -4.474, 14.665], [-3.138, -8.875, 14.675], [-7.97, -2.118, 14.67], [-1.618, -4.322, 14.681], [1.548, -8.718, 14.666], [-4.792, -6.516, 14.671], [-4.8, 0.077, 14.681], [0.798, -4.39, 14.597], [-2.382, -6.598, 14.601], [-2.38, -0.002, 14.606], [-5.55, -8.79, 14.616], [-5.553, -2.198, 14.626], [-6.345, -7.692, 12.794], [0.0, -9.89, 12.794], [0.0, -3.297, 12.794], [-6.345, -1.099, 12.794], [-3.172, -5.495, 12.794], [-4.758, -9.89, 12.794], [-1.586, -1.099, 12.794], [-7.931, -5.495, 12.794], [-4.758, -3.297, 12.794], [-1.586, -7.692, 12.794], [-8.724, -1.099, 12.679], [-2.379, -3.297, 12.679], [0.793, -7.692, 12.679], [-5.552, -5.495, 12.679], [-2.379, -9.89, 12.679], [-6.345, -4.396, 10.85], [0.0, -6.594, 10.85], [0.0, 0.0, 10.85], [-3.172, -8.791, 10.85], [-3.172, -2.198, 10.85], [-4.758, -6.594, 10.85], [1.586, -8.791, 10.85], [-7.931, -2.198, 10.85], [-4.758, 0.0, 10.85], [-1.586, -4.396, 10.85], [-5.552, -8.791, 10.861], [-2.379, 0.0, 10.861], [0.793, -4.396, 10.861], [-5.552, -2.198, 10.861], [-2.379, -6.594, 10.861], [-6.345, -1.099, 8.935], [0.0, -3.297, 8.935], [-6.345, -7.692, 8.935], [-3.172, -5.495, 8.935], [0.0, -9.89, 8.935], [-4.758, -3.297, 8.935], [-7.931, -5.495, 8.935], [-4.758, -9.89, 8.935], [-1.586, -7.692, 8.935], [-1.586, -1.099, 8.935], [-5.552, -5.495, 9.012], [0.793, -7.692, 9.012], [-8.724, -1.099, 9.012], [-2.379, -9.89, 9.012], [-2.379, -3.297, 9.012], [-3.172, -8.791, 7.053], [-9.517, 0.0, 7.053], [-6.345, -4.396, 7.053], [-3.172, -2.198, 7.053], [0.0, -6.594, 7.053], [-4.758, 0.0, 7.053], [-7.931, -2.198, 7.053], [-4.758, -6.594, 7.053], [-1.586, -4.396, 7.053], [1.586, -8.791, 7.053], [-5.552, -2.198, 7.136], [0.793, -4.396, 7.136], [-5.552, -8.791, 7.136], [-2.379, -6.594, 7.136], [-2.379, 0.0, 7.136]]}}, {"contact_thickness": "6 planes", "contact_strains": [0.0222, 0.0015], "area_A2": 104.58, "weight": 0.5, "values": {"electron_barrier_eV": 0.624, "hole_barrier_eV": 1.453, "work_function_of_slab_underside_eV": 4.862, "vacuum_level_change_on_adding_sheet_eV": 0.001, "rigid_work_of_separation_J_per_m2": 0.377, "spacing_between_outer_planes_A": 3.237}, "largest_force_eV_per_A": 0.016, "structure_from_learned_potential": {"cell_A": [[-9.517, 0.0, 0.0], [3.172, -10.989, 0.0], [0.0, 0.0, 29.978]], "symbols": ["Mo", "S", "S", "Mo", "S", "S", "Mo", "S", "S", "Mo", "S", "S", "Mo", "S", "S", "Mo", "S", "S", "Mo", "S", "S", "Mo", "S", "S", "Mo", "S", "S", "Mo", "S", "S", "Mo", "S", "S", "Mo", "S", "S", "Si", "Si", "Si", "Si", "Si", "Si", "Si", "Si", "Si", "Si", "Ni", "Ni", "Ni", "Ni", "Ni", "Si", "Si", "Si", "Si", "Si", "Si", "Si", "Si", "Si", "Si", "Ni", "Ni", "Ni", "Ni", "Ni", "Si", "Si", "Si", "Si", "Si", "Si", "Si", "Si", "Si", "Si", "Ni", "Ni", "Ni", "Ni", "Ni", "Si", "Si", "Si", "Si", "Si", "Si", "Si", "Si", "Si", "Si", "Ni", "Ni", "Ni", "Ni", "Ni", "Si", "Si", "Si", "Si", "Si", "Si", "Si", "Si", "Si", "Si", "Ni", "Ni", "Ni", "Ni", "Ni", "Si", "Si", "Si", "Si", "Si", "Si", "Si", "Si", "Si", "Si", "Ni", "Ni", "Ni", "Ni", "Ni"], "positions_A": [[-9.085, -15.362, 21.417], [-9.089, -13.527, 22.974], [-9.083, -13.529, 19.868], [-10.674, -12.614, 21.408], [-10.677, -10.782, 22.972], [-10.667, -10.778, 19.864], [-12.26, -9.866, 21.41], [-12.266, -8.034, 22.968], [-12.25, -8.031, 19.856], [-5.914, -15.361, 21.412], [-5.908, -13.527, 22.967], [-5.921, -13.532, 19.856], [-7.501, -12.613, 21.415], [-7.495, -10.779, 22.972], [-7.51, -10.785, 19.858], [-9.086, -9.866, 21.419], [-9.081, -8.031, 22.973], [-9.092, -8.039, 19.864], [-10.672, -7.119, 21.419], [-10.67, -5.285, 22.978], [-10.672, -5.288, 19.869], [-2.741, -15.357, 21.394], [-2.745, -13.532, 22.96], [-2.732, -13.521, 19.832], [-4.324, -12.616, 21.397], [-4.331, -10.786, 22.96], [-4.324, -10.781, 19.845], [-5.914, -9.868, 21.4], [-5.914, -8.037, 22.958], [-5.91, -8.042, 19.836], [-7.498, -7.123, 21.4], [-7.494, -5.289, 22.959], [-7.506, -5.286, 19.848], [-4.329, -7.121, 21.399], [-4.336, -5.29, 22.961], [-4.318, -5.283, 19.851], [0.046, -0.074, 16.556], [-3.126, -2.271, 16.56], [0.036, -6.659, 16.549], [-6.299, -4.474, 16.539], [-3.132, -8.871, 16.559], [-7.976, -2.122, 16.546], [-1.628, -4.323, 16.558], [1.538, -8.722, 16.539], [-4.798, -6.519, 16.545], [-4.809, 0.078, 16.564], [0.796, -4.394, 16.472], [-2.387, -6.597, 16.472], [-2.382, -0.005, 16.478], [-5.555, -8.791, 16.493], [-5.556, -2.201, 16.502], [-6.345, -7.692, 14.684], [0.0, -9.89, 14.684], [0.0, -3.297, 14.684], [-6.345, -1.099, 14.684], [-3.172, -5.495, 14.684], [-4.758, -9.89, 14.684], [-1.586, -1.099, 14.684], [-7.931, -5.495, 14.684], [-4.758, -3.297, 14.684], [-1.586, -7.692, 14.684], [-8.724, -1.099, 14.503], [-2.379, -3.297, 14.503], [0.793, -7.692, 14.503], [-5.552, -5.495, 14.503], [-2.379, -9.89, 14.503], [-6.345, -4.396, 12.693], [0.0, -6.594, 12.693], [0.0, 0.0, 12.693], [-3.172, -8.791, 12.693], [-3.172, -2.198, 12.693], [-4.758, -6.594, 12.693], [1.586, -8.791, 12.693], [-7.931, -2.198, 12.693], [-4.758, 0.0, 12.693], [-1.586, -4.396, 12.693], [-5.552, -8.791, 12.756], [-2.379, 0.0, 12.756], [0.793, -4.396, 12.756], [-5.552, -2.198, 12.756], [-2.379, -6.594, 12.756], [-6.345, -1.099, 10.845], [0.0, -3.297, 10.845], [-6.345, -7.692, 10.845], [-3.172, -5.495, 10.845], [0.0, -9.89, 10.845], [-4.758, -3.297, 10.845], [-7.931, -5.495, 10.845], [-4.758, -9.89, 10.845], [-1.586, -7.692, 10.845], [-1.586, -1.099, 10.845], [-5.552, -5.495, 10.788], [0.793, -7.692, 10.788], [-8.724, -1.099, 10.788], [-2.379, -9.89, 10.788], [-2.379, -3.297, 10.788], [-3.172, -8.791, 8.874], [-9.517, 0.0, 8.874], [-6.345, -4.396, 8.874], [-3.172, -2.198, 8.874], [0.0, -6.594, 8.874], [-4.758, 0.0, 8.874], [-7.931, -2.198, 8.874], [-4.758, -6.594, 8.874], [-1.586, -4.396, 8.874], [1.586, -8.791, 8.874], [-5.552, -2.198, 9.019], [0.793, -4.396, 9.019], [-5.552, -8.791, 9.019], [-2.379, -6.594, 9.019], [-2.379, 0.0, 9.019], [-3.172, -5.495, 7.0], [-6.345, -7.692, 7.0], [-6.345, -1.099, 7.0], [0.0, -9.89, 7.0], [0.0, -3.297, 7.0], [-1.586, -7.692, 7.0], [-4.758, -9.89, 7.0], [-4.758, -3.297, 7.0], [-1.586, -1.099, 7.0], [-7.931, -5.495, 7.0], [-2.379, -9.89, 7.088], [-8.724, -1.099, 7.088], [-5.552, -5.495, 7.088], [-2.379, -3.297, 7.088], [0.793, -7.692, 7.088]]}, "structure_after_dft": {"cell_A": [[-9.517, 0.0, 0.0], [3.172, -10.989, 0.0], [0.0, 0.0, 29.978]], "symbols": ["Mo", "S", "S", "Mo", "S", "S", "Mo", "S", "S", "Mo", "S", "S", "Mo", "S", "S", "Mo", "S", "S", "Mo", "S", "S", "Mo", "S", "S", "Mo", "S", "S", "Mo", "S", "S", "Mo", "S", "S", "Mo", "S", "S", "Si", "Si", "Si", "Si", "Si", "Si", "Si", "Si", "Si", "Si", "Ni", "Ni", "Ni", "Ni", "Ni", "Si", "Si", "Si", "Si", "Si", "Si", "Si", "Si", "Si", "Si", "Ni", "Ni", "Ni", "Ni", "Ni", "Si", "Si", "Si", "Si", "Si", "Si", "Si", "Si", "Si", "Si", "Ni", "Ni", "Ni", "Ni", "Ni", "Si", "Si", "Si", "Si", "Si", "Si", "Si", "Si", "Si", "Si", "Ni", "Ni", "Ni", "Ni", "Ni", "Si", "Si", "Si", "Si", "Si", "Si", "Si", "Si", "Si", "Si", "Ni", "Ni", "Ni", "Ni", "Ni", "Si", "Si", "Si", "Si", "Si", "Si", "Si", "Si", "Si", "Si", "Ni", "Ni", "Ni", "Ni", "Ni"], "positions_A": [[-9.086, -15.358, 21.34], [-9.088, -13.524, 22.896], [-9.082, -13.527, 19.789], [-10.671, -12.61, 21.331], [-10.679, -10.78, 22.893], [-10.663, -10.775, 19.783], [-12.258, -9.864, 21.326], [-12.269, -8.032, 22.884], [-12.245, -8.026, 19.772], [-5.912, -15.359, 21.329], [-5.903, -13.526, 22.881], [-5.924, -13.531, 19.767], [-7.499, -12.612, 21.338], [-7.489, -10.778, 22.889], [-7.515, -10.785, 19.776], [-9.087, -9.863, 21.346], [-9.076, -8.028, 22.896], [-9.096, -8.04, 19.784], [-10.67, -7.117, 21.345], [-10.668, -5.282, 22.897], [-10.674, -5.289, 19.787], [-2.739, -15.359, 21.306], [-2.747, -13.532, 22.868], [-2.729, -13.518, 19.746], [-4.326, -12.611, 21.309], [-4.33, -10.784, 22.87], [-4.322, -10.779, 19.75], [-5.911, -9.869, 21.313], [-5.91, -8.036, 22.866], [-5.912, -8.04, 19.746], [-7.499, -7.12, 21.316], [-7.49, -5.287, 22.871], [-7.509, -5.288, 19.755], [-4.328, -7.115, 21.313], [-4.338, -5.288, 22.875], [-4.313, -5.278, 19.759], [0.04, -0.068, 16.54], [-3.138, -2.27, 16.547], [0.03, -6.656, 16.541], [-6.31, -4.468, 16.531], [-3.14, -8.869, 16.539], [-7.965, -2.124, 16.537], [-1.615, -4.327, 16.543], [1.554, -8.722, 16.534], [-4.789, -6.522, 16.537], [-4.795, 0.07, 16.547], [0.799, -4.391, 16.5], [-2.383, -6.597, 16.504], [-2.379, -0.002, 16.508], [-5.549, -8.788, 16.52], [-5.553, -2.198, 16.531], [-6.345, -7.692, 14.709], [0.0, -9.89, 14.709], [0.0, -3.297, 14.709], [-6.345, -1.099, 14.709], [-3.172, -5.495, 14.709], [-4.758, -9.89, 14.709], [-1.586, -1.099, 14.709], [-7.931, -5.495, 14.709], [-4.758, -3.297, 14.709], [-1.586, -7.692, 14.709], [-8.724, -1.099, 14.523], [-2.379, -3.297, 14.523], [0.793, -7.692, 14.523], [-5.552, -5.495, 14.523], [-2.379, -9.89, 14.523], [-6.345, -4.396, 12.716], [0.0, -6.594, 12.716], [0.0, 0.0, 12.716], [-3.172, -8.791, 12.716], [-3.172, -2.198, 12.716], [-4.758, -6.594, 12.716], [1.586, -8.791, 12.716], [-7.931, -2.198, 12.716], [-4.758, 0.0, 12.716], [-1.586, -4.396, 12.716], [-5.552, -8.791, 12.798], [-2.379, 0.0, 12.798], [0.793, -4.396, 12.798], [-5.552, -2.198, 12.798], [-2.379, -6.594, 12.798], [-6.345, -1.099, 10.889], [0.0, -3.297, 10.889], [-6.345, -7.692, 10.889], [-3.172, -5.495, 10.889], [0.0, -9.89, 10.889], [-4.758, -3.297, 10.889], [-7.931, -5.495, 10.889], [-4.758, -9.89, 10.889], [-1.586, -7.692, 10.889], [-1.586, -1.099, 10.889], [-5.552, -5.495, 10.81], [0.793, -7.692, 10.81], [-8.724, -1.099, 10.81], [-2.379, -9.89, 10.81], [-2.379, -3.297, 10.81], [-3.172, -8.791, 8.912], [-9.517, 0.0, 8.912], [-6.345, -4.396, 8.912], [-3.172, -2.198, 8.912], [0.0, -6.594, 8.912], [-4.758, 0.0, 8.912], [-7.931, -2.198, 8.912], [-4.758, -6.594, 8.912], [-1.586, -4.396, 8.912], [1.586, -8.791, 8.912], [-5.552, -2.198, 9.068], [0.793, -4.396, 9.068], [-5.552, -8.791, 9.068], [-2.379, -6.594, 9.068], [-2.379, 0.0, 9.068], [-3.172, -5.495, 7.076], [-6.345, -7.692, 7.076], [-6.345, -1.099, 7.076], [0.0, -9.89, 7.076], [0.0, -3.297, 7.076], [-1.586, -7.692, 7.076], [-4.758, -9.89, 7.076], [-4.758, -3.297, 7.076], [-1.586, -1.099, 7.076], [-7.931, -5.495, 7.076], [-2.379, -9.89, 7.124], [-8.724, -1.099, 7.124], [-5.552, -5.495, 7.124], [-2.379, -3.297, 7.124], [0.793, -7.692, 7.124]]}}], "run_times": ["starting structure from the learned potential PET-MAD, 2 runs (111 to 126 atoms): 50 to 70 s each on 16 vCPUs (AMD EPYC).", "r²SCAN+rVV10 relaxation in our DFT code, 2 runs (111 to 126 atoms): 185 to 308 s each on 60 vCPUs (AMD EPYC).", "r²SCAN+rVV10 single point in our DFT code, 2 runs (111 to 126 atoms): 118 to 208 s each on 60 vCPUs (AMD EPYC).", "r²SCAN+rVV10 single points on the whole and its two parts in our DFT code, 2 runs (111 to 126 atoms): 166 to 315 s each on 60 vCPUs (AMD EPYC)."]}